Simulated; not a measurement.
{"formula": "Y2Rh3IrGa4", "space_group": "P-4m2", "property": "Mössbauer parameters", "of": {"nucleus": "193Ir"}, "method": {"name": "r²SCAN", "program": "dft", "known_error": "These runs use's own PAW data, which differ from the ground state's."}, "notes": ["Spin–orbit coupling is left out, which can move the gradients at and beside Ir. In our tests it moved some heavy elements' by next to nothing, and Bi's in Bi₂Se₃ by over half."], "values": {"sites": {"Ir": {"isomer_shift_mm_per_s": 0.14, "quadrupole_splitting_mm_per_s": 3.67, "Vzz_1e21_V_per_m2": 23.8, "asymmetry": 0, "Vzz_axis": "along c"}}}, "structure": {"cell": {"a": 4.243, "c": 9.886}, "sites": [["Y", "2g", 0, 0.5, 0.2336], ["Rh", "1a", 0, 0, 0], ["Rh", "2g", 0, 0.5, 0.6266], ["Ir", "1b", 0.5, 0.5, 0], ["Ga", "1c", 0.5, 0.5, 0.5], ["Ga", "1d", 0, 0, 0.5], ["Ga", "2g", 0, 0.5, 0.8717]], "relaxed_in": "r²SCAN", "starting_structure": "a calculated one from the Alexandria database"}, "ground_state": {"method": "r²SCAN", "program": "dft", "energy_above_hull_meV_per_atom": 15, "magnetic_order": "none"}, "notes_on_the_results": {"notes": ["The parameters are for atoms at rest. Velocities are for the γ ray of 73 keV. The splitting has the sign of eQVzz, for the ground level's tabulated quadrupole moment Q of +751 mb (Stone, IAEA, INDC(NDS)-0833, 2021).", "By Löwdin's projections in the DFT code, Ir's d orbitals hold 8.11 electrons, and dxy + dx²−y² − (dxz + dyz)/2 − dz² is −0.13, with z along the axis of Vzz. These counts move charge from anions to cations, so they compare only between sites with like neighbours, and to about 0.03 electron. A positive imbalance makes Vzz more positive, but uneven p orbitals, which aren't counted, often outweigh it.", "The isomer shift is against Ir metal, from the density at the nucleus by a straight line that is fitted to the measured shifts of 7 sites. So few sites make the known error itself unsure, and five of them are complex ions, which we calculated in salts of our own choice."]}, "run_times": {"this_property": ["r²SCAN single point with electric field gradients (10 atoms, 2,250 k-points): 67 s on 4 vCPUs (Intel Xeon).", "r²SCAN single point with electric field gradients on a coarser k-mesh as a check (10 atoms, 1,024 k-points): 94 s on 4 vCPUs (Intel Xeon).", "r²SCAN single point (10 atoms, 486 k-points): 42 s on 4 vCPUs (AMD EPYC).", "Together these used 14 vCPU-minutes."]}}